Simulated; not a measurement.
{"formula": "MgFe3Ru3P4", "space_group": "P-6m2", "property": "orbital make-up of the electronic states", "method": {"name": "r²SCAN, with Löwdin's projections of the states", "program": "our DFT code", "known_error": "In our tests on 61 crystals, our DFT code and VASP agreed within 0.05 eV on a centre and 1 point on a share nine times in ten, but another choice of orbitals often changes a share by 10 to 60% of itself, and typically moves a centre by 0.1 eV, or by 0.3 for an early metal's d and 0.7 for a metal's p."}, "notes": ["Our DFT code projects the states on free atoms' orbitals, made orthogonal by Löwdin's method, and our own script averages over energy, so counts and shares are approximate.", "A shell's centre is the mean energy of the middle 80% of its filled states, over all its element's atoms, and its marks are the means around their 10% and 90% points. Its count includes its share of the bonds, so a formally empty shell has one too.", "Energies are from the Fermi level, and states are counted down to −12 eV, or −17 for P 3p. A shell may have gaps between its marks, so its centre is a mean and needn't be a level. Weight in a distant band can pull a mark far out, and the centre too.", "Densities of states are of both spins, and are converged to about 5%, except beside narrow peaks and in dips. Those at the Fermi level are averaged over about 0.1 eV, so beside a steep edge they take in its tail.", "The rest of the states lies in shells that aren't named, such as most elements' outer s, or in no orbital, as between the atoms. Most metals' empty p shells aren't projected on, so their neighbours' counts and shares take in part of that weight.", "The remaining notes are on the crystal's structure and ground state.", "r²SCAN puts the magnetic metals Cr, Fe and Co too low in energy beside many of their compounds, so one that has been made can seem unstable, most of all where that element is among its competing phases.", "r²SCAN can give a metal moments that are too large, or that the real one lacks, and can choose the wrong order."], "values": {"filled_shells": {"Fe 3d": {"electrons_per_atom": 6.7, "centre_eV": -3.01, "lower_mark_eV": -5.4, "upper_mark_eV": -0.8}, "Ru 4d": {"electrons_per_atom": 7.5, "centre_eV": -3.14, "lower_mark_eV": -6.3, "upper_mark_eV": -0.9}, "P 3p": {"electrons_per_atom": 3.7, "centre_eV": -5.35, "lower_mark_eV": -7.4, "upper_mark_eV": -2.1}}, "states_at_the_fermi_level_per_eV_per_atom": 0.4, "mean_states_per_eV_per_atom_in_ranges_from_the_fermi_level": {"−1.5 to 0 eV": 0.57, "−0.3 to 0 eV": 0.52, "0 to 0.3 eV": 0.52, "0 to 1.5 eV": 0.66}, "shares_at_the_fermi_level_percent": {"Fe 3d": 48, "Ru 4d": 32, "P 3p": 11, "the rest": 9}, "states_at_the_fermi_level_per_eV_per_atom_of_its_element": {"Fe 3d": 0.71, "Ru 4d": 0.47, "P 3p": 0.12}}, "structure": {"cell": {"a": 7.034, "c": 3.345}, "sites": [["Mg", "1a", 0, 0, 0], ["Fe", "3j", 0.547, 0.453, 0], ["Ru", "3k", 0.1972, 0.8028, 0.5], ["P", "1c", "1/3", "2/3", 0], ["P", "3k", 0.8192, 0.1808, 0.5]], "relaxed_in": "r²SCAN", "starting_structure": "a calculated one from the Open Quantum Materials Database"}, "ground_state": {"method": "r²SCAN", "program": "our DFT code", "energy_above_hull_meV_per_atom": 17, "magnetic_order": "antiferromagnetic"}, "notes_on_the_results": {"notes": ["Within 1.5 eV of the Fermi level the density of states, per eV and atom and averaged over about 0.1 eV, is highest (0.84) at +1.25 eV. Within 1.5 eV of the Fermi level it is lowest (0.36) at −0.80 eV."]}, "run_times": {"this_property": ["Our DFT code, r²SCAN single point with density of states (22 atoms, 165 k-points, 1,200-point k-mesh for the density of states, spin-polarised): 3.0 min on 16 vCPUs (AMD EPYC)."]}}